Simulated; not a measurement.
{"series": "surface segregation, as the cover changes (dopant: As; crystal: Ge; face: (001)-2×1; in a cell of four dimers)", "what_changes": "the cover", "about": "These values are gathered from the members' own records, and the series may have further members that aren't given here. A pair of members is compared in the methods that have both. The methods disagree on it if two put it in opposite orders, each by more than any stated margin, and it's otherwise too close to tell if one is within that margin. Signs are counted likewise. A percentage is null where the mean size is within the margin. Agreement between methods doesn't show that they're right.", "quantities": [{"quantity": "the segregation energy from a deep layer to the lowest site in the outermost layer of the atoms that it replaces, with any cover left in place, in eV", "methods_and_checks": ["Plane-wave PAW DFT on slabs in the DFT code, with no zero-point terms. The structures were relaxed with r²SCAN+rVV10, and any other method is a single point on those. This sort of step missed our check against measurements. Against 6 measured segregation enthalpies on Si(001) and Ge(001), r²SCAN+rVV10 was off by 0.29 eV on average (53% of their mean size), and too low in 4. On the same structures the error was 0.30 eV (53%) in HSE06-D3(BJ), 0.26 eV (47%) in rev-vdW-DF2, 0.28 eV (51%) in RPBE. Of 9 differences over 0.3 eV between those cases, r²SCAN+rVV10 had the right sign in 8, and was off by 0.39 eV (72%) on average. The references are all one laboratory's, from growth that may not have reached equilibrium, and no compound was checked. RPBE has no dispersion term, so can put a state that dispersion binds, as it does a large adsorbed molecule, far too high. The methods' agreement is therefore also counted without it. "], "members": [{"member": "Cl", "note": "The program warned of one of its states in HSE06-D3(BJ).", "r²SCAN+rVV10": 0.35, "HSE06-D3(BJ)": 0.39, "rev-vdW-DF2": 0.26, "RPBE": 0.25}, {"member": "H", "r²SCAN+rVV10": 0.07, "HSE06-D3(BJ)": 0.09, "rev-vdW-DF2": 0.06, "RPBE": 0.08}, {"member": "none", "r²SCAN+rVV10": -0.99, "HSE06-D3(BJ)": -0.95, "rev-vdW-DF2": -0.76, "RPBE": -0.76}], "agreement": {"margin": 0.03, "all methods but RPBE": {"on_each_member's_sign": {"agree": 3, "disagree": 0}, "on_each_pair's_order": {"agree": 3, "disagree": 0}}, "all methods": {"on_each_member's_sign": {"agree": 3, "disagree": 0}, "on_each_pair's_order": {"agree": 3, "disagree": 0}}, "HSE06-D3(BJ) against r²SCAN+rVV10": {"on_each_member's_sign": {"agree": 3, "disagree": 0}, "on_each_pair's_order": {"agree": 3, "disagree": 0}, "mean_difference": 0.0333, "mean_absolute_difference_as_percent_of_the_mean_size": 7.1, "mean_absolute_difference_in_changes_between_members_as_percent_of_their_mean_size": 1.5}, "rev-vdW-DF2 against r²SCAN+rVV10": {"on_each_member's_sign": {"agree": 3, "disagree": 0}, "on_each_pair's_order": {"agree": 3, "disagree": 0}, "mean_difference": 0.0433, "mean_absolute_difference_as_percent_of_the_mean_size": 23.4, "mean_absolute_difference_in_changes_between_members_as_percent_of_their_mean_size": 23.9}, "RPBE against r²SCAN+rVV10": {"on_each_member's_sign": {"agree": 3, "disagree": 0}, "on_each_pair's_order": {"agree": 3, "disagree": 0}, "mean_difference": 0.0467, "mean_absolute_difference_as_percent_of_the_mean_size": 24.1, "mean_absolute_difference_in_changes_between_members_as_percent_of_their_mean_size": 24.6}}}, {"quantity": "the segregation energy from a deep layer to the lowest site in the second outermost layer of the atoms that it replaces, with any cover left in place, in eV", "methods_and_checks": ["Plane-wave PAW DFT on slabs in the DFT code, with no zero-point terms. The structures were relaxed with r²SCAN+rVV10, and any other method is a single point on those. This sort of step missed our check against measurements. Against 6 measured segregation enthalpies on Si(001) and Ge(001), r²SCAN+rVV10 was off by 0.29 eV on average (53% of their mean size), and too low in 4. On the same structures the error was 0.30 eV (53%) in HSE06-D3(BJ), 0.26 eV (47%) in rev-vdW-DF2, 0.28 eV (51%) in RPBE. Of 9 differences over 0.3 eV between those cases, r²SCAN+rVV10 had the right sign in 8, and was off by 0.39 eV (72%) on average. The references are all one laboratory's, from growth that may not have reached equilibrium, and no compound was checked. RPBE has no dispersion term, so can put a state that dispersion binds, as it does a large adsorbed molecule, far too high. The methods' agreement is therefore also counted without it. "], "members": [{"member": "Cl", "note": "The program warned of one of its states in HSE06-D3(BJ).", "r²SCAN+rVV10": -0.22, "HSE06-D3(BJ)": -0.19, "rev-vdW-DF2": -0.27, "RPBE": -0.27}, {"member": "H", "r²SCAN+rVV10": -0.17, "HSE06-D3(BJ)": -0.17, "rev-vdW-DF2": -0.15, "RPBE": -0.15}, {"member": "none", "r²SCAN+rVV10": -0.55, "HSE06-D3(BJ)": -0.57, "rev-vdW-DF2": -0.46, "RPBE": -0.45}], "agreement": {"margin": 0.03, "all methods but RPBE": {"on_each_member's_sign": {"agree": 3, "disagree": 0}, "on_each_pair's_order": {"agree": 2, "disagree": 0, "too_close_to_tell": 1}}, "all methods": {"on_each_member's_sign": {"agree": 3, "disagree": 0}, "on_each_pair's_order": {"agree": 2, "disagree": 0, "too_close_to_tell": 1}}, "HSE06-D3(BJ) against r²SCAN+rVV10": {"on_each_member's_sign": {"agree": 3, "disagree": 0}, "on_each_pair's_order": {"agree": 2, "disagree": 0, "too_close_to_tell": 1}, "mean_difference": 0.00333, "mean_absolute_difference_as_percent_of_the_mean_size": 5.3, "mean_absolute_difference_in_changes_between_members_as_percent_of_their_mean_size": 13.2}, "rev-vdW-DF2 against r²SCAN+rVV10": {"on_each_member's_sign": {"agree": 3, "disagree": 0}, "on_each_pair's_order": {"agree": 3, "disagree": 0}, "mean_difference": 0.02, "mean_absolute_difference_as_percent_of_the_mean_size": 17.0, "mean_absolute_difference_in_changes_between_members_as_percent_of_their_mean_size": 36.8}, "RPBE against r²SCAN+rVV10": {"on_each_member's_sign": {"agree": 3, "disagree": 0}, "on_each_pair's_order": {"agree": 3, "disagree": 0}, "mean_difference": 0.0233, "mean_absolute_difference_as_percent_of_the_mean_size": 18.1, "mean_absolute_difference_in_changes_between_members_as_percent_of_their_mean_size": 39.5}}}, {"quantity": "the segregation energy from a deep layer to a bare top site, whose covering atom goes to the gas as half a molecule, in eV", "methods_and_checks": ["Plane-wave PAW DFT on slabs in the DFT code, with no zero-point terms. The structures were relaxed with r²SCAN+rVV10, and any other method is a single point on those. This sort of step missed our check against measurements. Against 6 measured segregation enthalpies on Si(001) and Ge(001), r²SCAN+rVV10 was off by 0.29 eV on average (53% of their mean size), and too low in 4. On the same structures the error was 0.30 eV (53%) in HSE06-D3(BJ), 0.26 eV (47%) in rev-vdW-DF2, 0.28 eV (51%) in RPBE. Of 9 differences over 0.3 eV between those cases, r²SCAN+rVV10 had the right sign in 8, and was off by 0.39 eV (72%) on average. The references are all one laboratory's, from growth that may not have reached equilibrium, and no compound was checked. RPBE has no dispersion term, so can put a state that dispersion binds, as it does a large adsorbed molecule, far too high. The methods' agreement is therefore also counted without it. "], "members": [{"member": "Cl", "note": "The program warned of one of its states in HSE06-D3(BJ).", "r²SCAN+rVV10": 0.46, "HSE06-D3(BJ)": 0.37, "rev-vdW-DF2": 0.53, "RPBE": 0.2}, {"member": "H", "r²SCAN+rVV10": -1.01, "HSE06-D3(BJ)": -1.09, "rev-vdW-DF2": -0.84, "RPBE": -0.97}], "agreement": {"margin": 0.03, "all methods but RPBE": {"on_each_member's_sign": {"agree": 2, "disagree": 0}, "on_each_pair's_order": {"agree": 1, "disagree": 0}}, "all methods": {"on_each_member's_sign": {"agree": 2, "disagree": 0}, "on_each_pair's_order": {"agree": 1, "disagree": 0}}, "HSE06-D3(BJ) against r²SCAN+rVV10": {"on_each_member's_sign": {"agree": 2, "disagree": 0}, "on_each_pair's_order": {"agree": 1, "disagree": 0}, "mean_difference": -0.085, "mean_absolute_difference_as_percent_of_the_mean_size": 11.6, "mean_absolute_difference_in_changes_between_members_as_percent_of_their_mean_size": 0.7}, "rev-vdW-DF2 against r²SCAN+rVV10": {"on_each_member's_sign": {"agree": 2, "disagree": 0}, "on_each_pair's_order": {"agree": 1, "disagree": 0}, "mean_difference": 0.12, "mean_absolute_difference_as_percent_of_the_mean_size": 16.3, "mean_absolute_difference_in_changes_between_members_as_percent_of_their_mean_size": 6.8}, "RPBE against r²SCAN+rVV10": {"on_each_member's_sign": {"agree": 2, "disagree": 0}, "on_each_pair's_order": {"agree": 1, "disagree": 0}, "mean_difference": -0.11, "mean_absolute_difference_as_percent_of_the_mean_size": 20.4, "mean_absolute_difference_in_changes_between_members_as_percent_of_their_mean_size": 20.4}}}]}